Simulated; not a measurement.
{"formula": "Ba3AsP", "space_group": "Cmmm", "property": "electric field gradients and quadrupole couplings", "method": {"name": "r²SCAN+rVV10", "program": "dft", "known_error": "In our tests on 74 crystals, 83 quadrupole couplings of various elements lay typically 10% from the measured ones, and within 25% four times in five, though small ones can be far off."}, "notes": ["The gradients are for atoms at rest. Vzz is the tensor's principal value of largest size. A coupling is the size of eQVzz/h, for the isotope's tabulated quadrupole moment Q (Stone, IAEA, INDC(NDS)-0833, 2021). A site's number counts its element's sites in the structure's order."], "caution": "Some of these results are doubtful; see the notes after them.", "values": {"sites": {"Ba1": {"Vzz_1e21_V_per_m2": 9.75, "asymmetry": 0.51, "isotope": "137Ba", "quadrupole_coupling_size_MHz": 55.6, "highest_NQR_line_MHz": 29.0}, "Ba2": {"Vzz_1e21_V_per_m2": 20.0, "asymmetry": 0.3, "isotope": "137Ba", "quadrupole_coupling_size_MHz": 114, "highest_NQR_line_MHz": 57.9}, "As1": {"Vzz_1e21_V_per_m2": -1.96, "asymmetry": 0.17, "Vzz_axis": "along c", "isotope": "75As", "quadrupole_coupling_size_MHz": 14.7, "highest_NQR_line_MHz": 7.39}, "As2": {"Vzz_1e21_V_per_m2": 12.2, "asymmetry": 0.91, "Vzz_axis": "along a", "isotope": "75As", "quadrupole_coupling_size_MHz": 92.1, "highest_NQR_line_MHz": 52.0}, "P": {"Vzz_1e21_V_per_m2": -1.48, "asymmetry": 0.28}}}, "structure": {"cell": {"a": 10.661, "b": 15.816, "c": 4.54}, "sites": [["Ba", "4i", 0, 0.3544, 0], ["Ba", "8q", 0.1842, 0.1148, 0.5], ["As", "2a", 0, 0, 0], ["As", "2c", 0.5, 0, 0.5], ["P", "4e", 0.25, 0.25, 0]], "relaxed_in": "r²SCAN+rVV10", "starting_structure": "a calculated one from the Alexandria database"}, "ground_state": {"method": "r²SCAN+rVV10", "program": "dft", "energy_above_hull_meV_per_atom": 113, "magnetic_order": "none"}, "notes_on_the_results": {"notes": ["By Löwdin's projections, As1's p orbital along the axis of Vzz holds 1.33 electrons, and the two across it 1.35 each on average; As2's p orbital along the axis of Vzz holds 1.29 electrons, and the two across it 1.37 each on average. These counts move charge from anions to cations, so they compare only between sites with like neighbours, and to about 0.03 electron. In our tests an imbalance of under 0.2 electron followed the gradient poorly.", "Where the asymmetry is near 1, Vzz's sign and axis say little.", "The remaining notes are on the crystal's structure and ground state.", "In r²SCAN+rVV10, a gap as narrow as this crystal's is often half the real one, or less."]}, "run_times": {"this_property": ["r²SCAN+rVV10 single point with electric field gradients (10 atoms, 96 k-points): 36 s on 4 vCPUs (Intel Xeon).", "r²SCAN+rVV10 single point (10 atoms, 96 k-points): 45 s on 4 vCPUs (Intel Xeon).", "Together these used 5.4 vCPU-minutes."]}}